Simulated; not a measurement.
{"formula": "Yb2ZnOsO6", "space_group": "C2/m", "property": "electric field gradients and quadrupole couplings", "method": {"name": "r²SCAN", "program": "dft", "known_error": "These runs use the DFT code's usual PAW data, as the ground state did."}, "notes": ["The gradients are for atoms at rest. Vzz is the tensor's principal value of largest size. A coupling is the size of eQVzz/h, for the isotope's tabulated quadrupole moment Q (Stone, IAEA, INDC(NDS)-0833, 2021). A site's number counts its element's sites in the structure's order.", "Spin–orbit coupling is left out, which can move the gradients at and beside Yb and Os. In our tests it moved some heavy elements' by next to nothing, and Bi's in Bi₂Se₃ by over half.", "We haven't compared a gradient at Os with measurement, so the known error doesn't cover it.", "The gradients are those of the magnetic state, whose order, uneven filling of the orbitals or slight distortion can give a site a gradient or an asymmetry that the structure's symmetry forbids. Where it makes a site's atoms differ, the largest is given. An NQR line leaves out the hyperfine field of that order, which would split it.", "The gradient at Os depends on how its open d shell is filled, which spin–orbit coupling, left out here, can change. In our tests on four salts of Fe with nearly degenerate d orbitals, the splittings were mostly 1.6 to 3 times too large.", "The remaining notes are on the crystal's structure and ground state.", "r²SCAN binds trivalent Yb too weakly, by about 0.6 eV for each Yb atom beyond its usual error, and divalent YbCl₂ by 0.4, in our tests against measurement. It also puts Yb's filled 4f levels too high, which narrows the gap of a compound of divalent Yb or closes it.", "The magnetic orders were compared without spin–orbit coupling, which is strong on Os, and can change which is lowest.", "r²SCAN can give a metal moments that are too large, or that the real one lacks, and can choose the wrong order."], "caution": "Some of these results are doubtful; see the notes after them.", "structure": {"cell": {"a": 9.558, "b": 5.425, "c": 5.461, "beta": 124.24}, "sites": [["Yb", "4i", 0.249, 0, 0.7216], ["Zn", "2a", 0, 0, 0], ["Os", "2d", 0, 0.5, 0.5], ["O", "4i", 0.2646, 0, 0.1465], ["O", "8j", 0.0687, 0.2521, 0.3244]], "relaxed_in": "r²SCAN", "starting_structure": "a calculated one from the Alexandria database"}, "values": {"sites": {"Yb": {"Vzz_1e21_V_per_m2": null}, "Zn": {"Vzz_1e21_V_per_m2": 4.63, "asymmetry": 0.37, "isotope": "67Zn", "quadrupole_coupling_size_MHz": 13.7, "highest_NQR_line_MHz": 4.0}, "Os": {"Vzz_1e21_V_per_m2": -4.16, "asymmetry": 0.95, "Vzz_axis": "at 55° to its shortest bond (to O)", "isotope": "189Os", "quadrupole_coupling_size_MHz": 86.5, "highest_NQR_line_MHz": 49.3}, "O1": {"Vzz_1e21_V_per_m2": 6.58, "asymmetry": 0.2, "isotope": "17O", "quadrupole_coupling_size_MHz": 4.07, "highest_NQR_line_MHz": 1.21}, "O2": {"Vzz_1e21_V_per_m2": 6.35, "asymmetry": 0.09, "isotope": "17O", "quadrupole_coupling_size_MHz": 3.93, "highest_NQR_line_MHz": 1.18}}}, "ground_state": {"method": "r²SCAN", "program": "dft", "energy_above_hull_meV_per_atom": 81, "magnetic_order": "antiferromagnetic"}, "notes_on_the_results": {"notes": ["In 10²¹ V/m², Vzz comes out as −17.7 (asymmetry 0.62) at Yb. That isn't given as a value, since the f shell may be partly filled, and this calculation can't be relied on for which of its orbitals are filled.", "By Löwdin's projections in the DFT code, Os's d orbitals hold 5.78 electrons, and dxy + dx²−y² − (dxz + dyz)/2 − dz² is −0.02, with z along the axis of Vzz. These counts move charge from anions to cations, so they compare only between sites with like neighbours, and to about 0.03 electron. A positive imbalance makes Vzz more positive, but uneven p orbitals, which aren't counted, often outweigh it.", "At Zn, O1 and O2, a coarser mesh of k-points may change the gradient by up to a quarter, or by 0.04 × 10²¹ V/m² where it is small.", "Where the asymmetry is near 1, Vzz's sign and axis say little.", "The remaining notes are on the crystal's structure and ground state.", "In its magnetic order, a distortion strains the crystal by up to 0.3% and shifts atoms by up to 0.01 Å, which is averaged out in the structure that is given.", "With an open 4f shell on Yb, the crystal may really have a gap: in our tests r²SCAN left none in NaYbS₂, to which HSE06 gave 2.2 eV."]}, "run_times": {"this_property": ["r²SCAN single point with electric field gradients (20 atoms, 864 k-points, spin-polarised): 10 min on 16 vCPUs (Intel Xeon).", "r²SCAN single point with electric field gradients on a coarser k-mesh as a check (20 atoms, 405 k-points, spin-polarised): 3.8 min on 16 vCPUs (Intel Xeon).", "r²SCAN single point (20 atoms, 432 k-points, spin-polarised): 7.3 min on 16 vCPUs (Intel Xeon).", "Together these used 5.7 vCPU-hours."]}}